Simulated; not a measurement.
{"material": "Cr₃Ga on AlN(000-1)", "family": "contacts to nitride semiconductors", "design": {"semiconductor": "AlN", "face": "(000-1)", "contact": "Cr3Ga"}, "name": "Cr₃Ga on AlN(000-1)", "semiconductor": "AlN", "semiconductor_face": "(000-1)", "contact": "Cr3Ga", "contact_structure": "relaxed from COD 1524415", "contact_space_group": "Pm-3n", "spin": "none, so any magnetic order is left out", "terminating_element": null, "segregated_element": null, "method": "Periodic cells of alternating semiconductor and contact, each with two interfaces and its own orientation of the contact, which takes the strain. The learned potential PET-MAD chose each cell's endings and arrangement. Our DFT code then relaxed all but the semiconductor's middle in r²SCAN (PAW, 480 eV). A barrier joins r²SCAN's Fermi level to the bulk's HSE06 band edges through the electrostatic potential in that middle, with spin–orbit coupling in the valence edge. It is the named face's, and the interface energy is the mean of that face's and the opposite one's. The interface energy is against the bulk semiconductor and the strained contact, whose strain energy is the learned potential's, at the chemical potentials given, which are in the middle of any range that is left free, and against the pure element for any added atoms. That with no reservoir has each cell at the potentials that favour it least, of those that the two crystals allow. A relaxation has settled once its forces are under 0.12 eV/Å and the next step promises under 0.03 eV, or once they are under 0.35 eV/Å and two steps have gained under 0.03 eV.", "check_against_measurements": {"summary": "This method failed its comparison with measurements on such contacts. Against published electron barriers of 13 contacts on GaN and AlN, it was 1.16 eV off (root mean square), though studies of n-type and p-type layers differ by more than that among themselves. Within one study, the difference between two contacts was 1.00 eV off, which is worse than the 0.42 eV of predicting none. AlGaN₂, BN, most compounds and interface energies are unchecked. That comparison came before the search was made to favour stoichiometric faces, and a rerun of most of its cases was still worse than predicting none. The calculated gaps of GaN and AlN are 3.15 and 5.61 eV, against a measured 3.43 (Liu et al., MRS Proceedings) and 6.02 (Physical Review B 82, 075208, 2010). So these values are this method's, and aren't known to be a real contact's.", "properties": {}}, "notes": ["with one cell, the barrier is that of the arrangement found, and another search could give a different one", "on this polar face the barrier is rough, as the potential's slope in the semiconductor's middle is followed in a straight line to the face", "every interface is clean and at 0 K; the search lets the outer 3 to 4 Å of each crystal mix, which for a reactive metal can take up most or all of the contact, as that may be only 11 Å thick", "the search is short and can miss the lowest arrangement, and the barriers have no image lowering or band bending", "the k-mesh is shifted to leave out the zone's centre, so states at a band's very edge aren't sampled; a negative barrier means that the Fermi level lies in the band, and its size is rough", "VASP supplied the band edges' small steps from the k-mesh to the true extrema, and the spin–orbit shift", "in choosing the cells, any more or less N than a stoichiometric face has was priced at whichever end of the semiconductor's range of chemical potentials favours it least", "the search could add or remove outer atoms, so the element that meets the contact needn't be the one that usually ends this face"], "electron_barrier_eV": 2.79, "hole_barrier_eV": 2.81, "hse06_band_gap_eV": 5.61, "interface_energy_J_per_m2": 2.72, "interface_energy_with_no_reservoir_J_per_m2": 2.75, "values_are": "means over the cells", "cells_without_a_result": 0, "barrier_standard_error_eV": 0.27, "barrier_standard_error_is": "from the 0.27 eV by which such a contact's cells usually scatter", "chemical_potentials_against_the_elements_eV": {"Al": -1.63, "N": -1.63, "Cr": -0.03, "Ga": -0.1}, "cells": [{"contact_face": "(111)", "contact_strains_percent": [-3.5, -3.5], "area_angstrom2": 33.4, "formula": "Al36Cr27Ga10N36", "electron_barrier_eV": 2.79, "hole_barrier_eV": 2.81, "interface_energy_J_per_m2": 2.72, "rough_electron_barrier_at_the_opposite_face_eV": 2.73, "k_mesh": [6, 6, 1], "largest_force_eV_per_angstrom": 0.148, "relaxation_settled": true, "thickest_mixed_layer_angstrom": 0.0, "contact_atoms": 37, "contact_atoms_over_3.6_angstrom_from_the_semiconductors": 27, "structure_from_the_learned_potential": {"lattice_angstrom": [[6.212, 0.0, 0.0], [3.106, 5.38, 0.0], [-0.005, 0.006, 36.039]], "species": ["Ga", "Cr", "Cr", "Cr", "Ga", "Cr", "Cr", "Cr", "Ga", "Al", "Al", "Al", "Al", "N", "N", "N", "N", "Al", "Al", "Al", "Al", "N", "N", "N", "N", "Al", "Al", "Al", "Al", "N", "N", "N", "N", "Al", "Al", "Al", "Al", "N", "N", "N", "N", "Al", "Al", "Al", "Al", "N", "N", "N", "N", "Al", "Al", "Al", "Al", "N", "N", "N", "N", "Al", "Al", "Al", "Al", "N", "N", "N", "N", "Al", "Al", "Al", "Al", "N", "N", "N", "N", "Al", "Al", "Al", "Al", "N", "N", "N", "N", "Ga", "Cr", "Cr", "Cr", "Ga", "Cr", "Cr", "Cr", "Ga", "Cr", "Cr", "Cr", "Ga", "Cr", "Cr", "Cr", "Ga", "Cr", "Cr", "Cr", "Ga", "Cr", "Cr", "Cr", "Ga", "Cr", "Cr", "Cr"], "cartesian_positions_angstrom": [[6.217, 1.781, -14.944], [7.798, 3.505, -14.187], [3.933, 2.287, -14.188], [3.809, 4.93, -14.184], [3.107, -0.011, -13.291], [5.506, 0.57, -12.856], [1.393, 1.77, -12.844], [5.54, 2.996, -12.848], [3.114, 3.571, -12.177], [6.213, 5.38, -10.301], [6.2, 0.022, -10.272], [4.686, 2.688, -10.265], [7.753, 2.668, -10.268], [1.563, 0.876, -9.684], [4.638, 0.898, -9.682], [6.226, 3.605, -9.681], [3.107, 3.587, -9.64], [1.556, 0.891, -7.743], [4.653, 0.896, -7.742], [6.215, 3.593, -7.741], [3.107, 3.587, -7.73], [1.551, 2.685, -7.182], [6.21, 0.004, -7.182], [4.665, 2.689, -7.182], [3.106, 0.0, -7.174], [0.0, 0.002, -5.263], [7.764, 2.688, -5.263], [6.213, 5.38, -5.259], [4.661, 2.689, -5.263], [4.659, 0.896, -4.689], [6.212, 3.586, -4.689], [1.553, 0.896, -4.689], [3.106, 3.586, -4.693], [4.659, 0.897, -2.781], [6.212, 3.586, -2.781], [1.553, 0.897, -2.781], [3.106, 3.586, -2.781], [0.0, 0.0, -2.193], [7.765, 2.69, -2.193], [6.212, 5.38, -2.193], [4.659, 2.69, -2.193], [0.0, 0.0, -0.294], [7.765, 2.69, -0.294], [6.212, 5.38, -0.294], [4.659, 2.69, -0.294], [4.659, 0.897, 0.294], [6.212, 3.586, 0.294], [1.553, 0.897, 0.294], [3.106, 3.586, 0.294], [4.659, 0.897, 2.193], [6.212, 3.586, 2.193], [1.553, 0.897, 2.193], [3.106, 3.586, 2.193], [0.0, 0.0, 2.781], [7.765, 2.69, 2.781], [6.212, 5.38, 2.781], [4.659, 2.69, 2.781], [0.002, -0.003, 4.676], [7.768, 2.692, 4.677], [6.213, 5.379, 4.671], [4.657, 2.69, 4.676], [4.659, 0.894, 5.274], [6.21, 3.587, 5.274], [1.555, 0.897, 5.274], [3.106, 3.586, 5.293], [1.554, 0.903, 7.159], [4.663, 0.893, 7.16], [6.206, 3.585, 7.16], [3.106, 3.586, 7.194], [7.747, 2.688, 7.776], [6.22, 0.016, 7.778], [4.67, 2.674, 7.777], [3.106, 0.0, 7.779], [7.725, 2.695, 9.66], [3.106, 0.0, 9.66], [0.028, 0.033, 9.662], [4.678, 2.65, 9.661], [3.108, 3.584, 10.08], [6.18, 3.593, 10.298], [1.576, 0.923, 10.301], [4.671, 0.862, 10.302], [3.106, 3.584, 11.938], [5.985, 4.083, 12.198], [4.357, 0.438, 12.2], [2.09, 0.857, 12.204], [6.207, 1.794, 13.131], [3.918, 4.896, 13.806], [3.832, 2.221, 13.808], [7.776, 3.628, 13.809], [3.106, -0.005, 14.456], [1.544, 1.812, 15.105], [5.46, 0.439, 15.106], [5.418, 3.115, 15.106], [3.106, 3.583, 15.814], [6.979, 4.048, 16.47], [3.869, 1.324, 16.472], [1.573, -0.007, 16.472], [6.212, 1.788, 17.14], [4.643, 3.585, 17.814], [2.34, 2.247, 17.813], [8.545, 4.911, 17.815], [3.105, -0.005, 18.486], [0.781, 0.452, 19.162], [6.976, 3.133, 19.164], [4.665, 1.777, 19.164], [3.107, 3.58, 19.831], [4.598, -0.007, 20.54], [5.468, 4.079, 20.54], [2.359, 1.287, 20.542]]}, "structure_relaxed_in_r2scan": {"lattice_angstrom": [[6.212, 0.0, 0.0], [3.106, 5.38, 0.0], [-0.005, -0.013, 36.119]], "species": ["Ga", "Cr", "Cr", "Cr", "Ga", "Cr", "Cr", "Cr", "Ga", "Al", "Al", "Al", "Al", "N", "N", "N", "N", "Al", "Al", "Al", "Al", "N", "N", "N", "N", "Al", "Al", "Al", "Al", "N", "N", "N", "N", "Al", "Al", "Al", "Al", "N", "N", "N", "N", "Al", "Al", "Al", "Al", "N", "N", "N", "N", "Al", "Al", "Al", "Al", "N", "N", "N", "N", "Al", "Al", "Al", "Al", "N", "N", "N", "N", "Al", "Al", "Al", "Al", "N", "N", "N", "N", "Al", "Al", "Al", "Al", "N", "N", "N", "N", "Ga", "Cr", "Cr", "Cr", "Ga", "Cr", "Cr", "Cr", "Ga", "Cr", "Cr", "Cr", "Ga", "Cr", "Cr", "Cr", "Ga", "Cr", "Cr", "Cr", "Ga", "Cr", "Cr", "Cr", "Ga", "Cr", "Cr", "Cr"], "cartesian_positions_angstrom": [[6.21, 1.805, -14.964], [7.814, 3.528, -14.24], [3.929, 2.331, -14.231], [3.788, 4.945, -14.227], [3.085, 0.022, -13.342], [5.504, 0.542, -12.917], [1.36, 1.832, -12.882], [5.54, 3.024, -12.894], [3.117, 3.576, -12.201], [6.21, 5.377, -10.283], [6.191, 0.035, -10.298], [4.706, 2.69, -10.293], [7.741, 2.655, -10.293], [1.555, 0.866, -9.668], [4.632, 0.908, -9.671], [6.236, 3.605, -9.659], [3.107, 3.585, -9.659], [1.554, 0.888, -7.76], [4.651, 0.9, -7.762], [6.219, 3.592, -7.756], [3.106, 3.586, -7.763], [1.555, 2.683, -7.173], [6.206, 0.002, -7.175], [4.663, 2.693, -7.174], [3.106, 0.001, -7.163], [-0.002, 0.0, -5.272], [7.766, 2.688, -5.271], [6.212, 5.38, -5.266], [4.66, 2.69, -5.272], [4.659, 0.898, -4.68], [6.213, 3.586, -4.681], [1.551, 0.895, -4.681], [3.106, 3.586, -4.683], [4.659, 0.897, -2.781], [6.212, 3.586, -2.781], [1.553, 0.897, -2.781], [3.106, 3.586, -2.781], [0.0, 0.0, -2.193], [7.765, 2.69, -2.193], [6.212, 5.38, -2.193], [4.659, 2.69, -2.193], [0.0, 0.0, -0.294], [7.765, 2.69, -0.294], [6.212, 5.38, -0.294], [4.659, 2.69, -0.294], [4.659, 0.897, 0.294], [6.212, 3.586, 0.294], [1.553, 0.897, 0.294], [3.106, 3.586, 0.294], [4.659, 0.897, 2.193], [6.212, 3.586, 2.193], [1.553, 0.897, 2.193], [3.106, 3.586, 2.193], [0.0, 0.0, 2.781], [7.765, 2.69, 2.781], [6.212, 5.38, 2.781], [4.659, 2.69, 2.781], [0.002, -0.003, 4.683], [7.766, 2.692, 4.683], [6.212, 5.38, 4.677], [4.656, 2.689, 4.682], [4.659, 0.894, 5.265], [6.209, 3.588, 5.266], [1.555, 0.898, 5.265], [3.106, 3.586, 5.285], [1.556, 0.903, 7.161], [4.664, 0.89, 7.161], [6.205, 3.586, 7.162], [3.107, 3.585, 7.2], [7.746, 2.69, 7.76], [6.222, 0.015, 7.76], [4.668, 2.672, 7.761], [3.106, 0.001, 7.756], [7.721, 2.703, 9.663], [3.106, 0.002, 9.662], [0.033, 0.029, 9.662], [4.672, 2.644, 9.665], [3.107, 3.584, 10.068], [6.169, 3.599, 10.278], [1.58, 0.93, 10.28], [4.674, 0.851, 10.282], [3.108, 3.585, 11.946], [6.0, 4.108, 12.179], [4.346, 0.436, 12.187], [2.081, 0.833, 12.188], [6.201, 1.803, 13.125], [3.941, 4.901, 13.809], [3.806, 2.206, 13.816], [7.77, 3.657, 13.818], [3.103, -0.0, 14.454], [1.551, 1.808, 15.094], [5.442, 0.441, 15.094], [5.417, 3.137, 15.092], [3.103, 3.589, 15.806], [6.986, 4.063, 16.487], [3.854, 1.336, 16.484], [1.571, -0.01, 16.488], [6.206, 1.796, 17.114], [4.638, 3.575, 17.818], [2.321, 2.261, 17.816], [8.557, 4.925, 17.818], [3.103, 0.002, 18.497], [0.771, 0.481, 19.185], [6.958, 3.125, 19.186], [4.683, 1.783, 19.184], [3.104, 3.588, 19.844], [4.576, -0.001, 20.568], [5.471, 4.096, 20.562], [2.363, 1.287, 20.563]]}}], "run_times": ["structure search with the learned potential PET-MAD (109 atoms): 657 s on 16 vCPUs (AMD EPYC).", "r²SCAN relaxation in our DFT code (109 atoms): 286 s on 16 vCPUs (Intel Xeon).", "r²SCAN single point in our DFT code (109 atoms): 774 s on 16 vCPUs (Intel Xeon)."]}